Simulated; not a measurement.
{"formula": "La3Ga3Al2SnO14", "space_group": "P321", "property": "elastic stiffness", "method": {"name": "r²SCAN, from the stresses under strains of about 1% with the atoms relaxed, at 0 K", "program": "dft", "known_error": "In our tests of r²SCAN on semiconductors and insulators without moments, the bulk modulus was typically 6% from the measured one (167 crystals), and the shear modulus 4%, mostly too high (57)."}, "notes": ["The constants are the independent ones, in Voigt's notation, with x along a and y in the plane of a and b.", "The first three moduli are a polycrystal's, as Hill's means of Reuss's and Voigt's bounds, and they give the sound speeds and the Debye temperature. The hydrostatic bulk modulus is a single crystal's, in the limit of zero pressure. The minimum conductivity is Cahill's estimate of what vibrations alone would carry in the same solid fully disordered, at high temperature, and isn't the crystal's.", "An elastically stable crystal can still have unstable vibrations.", "The values leave out spin–orbit coupling.", "The remaining notes are on the crystal's structure and ground state.", "The gap in r²SCAN is typically 20 to 30% too narrow, by our tests."], "structure": {"cell": {"a": 8.248, "c": 5.129}, "sites": [["La", "3e", 0.4299, 0, 0], ["Ga", "3f", 0.7525, 0, 0.5], ["Al", "2d", "1/3", "2/3", 0.4638], ["Sn", "1a", 0, 0, 0], ["O", "2d", "1/3", "2/3", 0.8024], ["O", "6g", 0.0857, 0.2286, 0.7603], ["O", "6g", 0.1529, 0.6877, 0.3126]], "relaxed_in": "r²SCAN", "starting_structure": "a calculated one from the Materials Project"}, "values": {"bulk_modulus_GPa": 139, "shear_modulus_GPa": 50.4, "young_modulus_GPa": 135, "poisson_ratio": 0.34, "elastically_stable": true, "elastic_constants_GPa": {"C11": 189, "C12": 104, "C13": 104, "C33": 262, "C44": 53.0, "C14": -6.6}, "density_g_per_cm3": 5.62, "hydrostatic_bulk_modulus_GPa": 138, "bulk_modulus_bounds_GPa": [138, 140], "shear_modulus_bounds_GPa": [49.1, 51.6], "universal_anisotropy_index": 0.28, "bulk_over_shear_modulus": 2.76, "young_moduli_along_x_y_z_GPa": [120, 120, 189], "linear_compressibilities_along_x_y_z_per_TPa": [2.86, 2.86, 1.55], "longitudinal_sound_speed_km_per_s": 6.06, "transverse_sound_speed_km_per_s": 2.99, "mean_sound_speed_km_per_s": 3.36, "debye_temperature_K": 424, "minimum_lattice_thermal_conductivity_W_per_m_K": 1.2}, "ground_state": {"method": "r²SCAN", "program": "dft", "energy_above_hull_meV_per_atom": 17, "magnetic_order": "none"}, "run_times": {"this_property": ["r²SCAN relaxation in a fixed cell for the elastic constants, 5 runs (23 atoms, 72 k-points): from 21 s (1 step) to 2.1 min (6 steps) on 4 vCPUs, summing to 7.2 min."]}}